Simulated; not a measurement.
{"formula": "Rb2U3O8(IO3)4", "space_group": "P-1", "property": "refractive index and optical absorption", "method": {"name": "r²SCAN with spin–orbit coupling, by independent particles, with the shift that would give HSE06's gap without the coupling, and without excitons, local fields or phonons", "program": "dft", "known_error": "In our tests it missed 15 measured gaps of compounds of Tl, Pb or Bi by 0.4 eV on average, mostly too low, and eight refractive indices were 4% too high."}, "notes": ["Each transition is smeared by 0.1 eV, which limits how well an onset is placed.", "The onsets share the error of HSE06's gap.", "The remaining notes are on the crystal's structure and ground state.", "Where empty 5f levels set the gap, that in r²SCAN can be far narrower than a hybrid functional's, and we haven't tested it against measurement.", "With spin–orbit coupling a gap in r²SCAN is usually too narrow, so it needn't be nearer the real one than the gap without."], "structure": {"cell": {"a": 7.079, "b": 8.012, "c": 9.163, "alpha": 91.17, "beta": 104.8, "gamma": 91.85}, "sites": [["Rb", "2i", 0.2449, 0.593, 0.8482], ["U", "1a", 0, 0, 0], ["U", "2i", 0.4508, 0.0798, 0.8063], ["I", "2i", 0.1227, 0.8014, 0.3784], ["I", "2i", 0.2981, 0.3496, 0.4397], ["O", "2i", 0.0491, 0.2131, 0.0686], ["O", "2i", 0.0493, 0.2847, 0.4438], ["O", "2i", 0.1092, 0.1092, 0.7146], ["O", "2i", 0.099, 0.6009, 0.2854], ["O", "2i", 0.2278, 0.9147, 0.2391], ["O", "2i", 0.3089, 0.9845, 0.9858], ["O", "2i", 0.3506, 0.5228, 0.5746], ["O", "2i", 0.426, 0.87, 0.7267], ["O", "2i", 0.4309, 0.1882, 0.5581], ["O", "2i", 0.4724, 0.2932, 0.8782]], "relaxed_in": "r²SCAN", "starting_structure": "a measured one from the Crystallography Open Database"}, "values": {"refractive_index_at_long_wavelengths": 1.89, "electronic_permittivity": 3.58, "refractive_index_at_589_nm": 1.94, "refractive_index_at_589_nm_by_polarisation": {"nearly perpendicular to the ab plane": 1.84, "at 28° from b": 1.97, "at 30° from a": 2.0}, "birefringence_at_long_wavelengths": 0.147, "birefringence_at_589_nm": 0.161, "abbe_number": 27, "onset_of_direct_absorption_at_1_per_μm_eV": 3.7, "onset_above_band_gap_eV": 0.09, "onset_of_direct_absorption_at_10_per_μm_eV": 4.34, "direct_absorption_at_589_nm_per_μm": 0, "efficiency_of_an_ideal_solar_cell_0.5_μm_thick_by_direct_absorption_percent": 0.5}, "ground_state": {"method": "r²SCAN", "program": "dft", "energy_above_hull_meV_per_atom": 0, "magnetic_order": "none"}, "notes_on_the_results": {"notes": ["Every transition is moved up by 1.69 eV, which without the coupling would make the least direct gap 4.06 eV, as in HSE06. The coupling narrows r²SCAN's least direct gap by 0.36 eV, to 2.00 eV, which the shift makes 3.70 eV. It narrows r²SCAN's band gap by 0.44 eV, and the same change turns the 4.05 eV in HSE06 into 3.61 eV.", "Some polarisation reaches 1 per μm at 3.70 eV, and at 4.72 eV all of them do, a spread of 1.02 eV. The first polarisation lies at 4° from a and the last at 26° from b, 90° apart.", "Up to 11 eV, the mean ε₂, smoothed by 0.1 eV, has peaks of 1.2 at 4.5 eV and 3.4 at 7.1 eV.", "Without the coupling, by the same functional and shift, absorption would reach 1 per μm at 4.06 eV, which is 0.01 eV above its band gap of 4.05 eV; the spread between polarisations would be 0.89 eV; the index at 589 nm would be 1.94; the Abbe number would be 27.8; a film's efficiency would be 0.0%.", "Local fields, which are strong in a molecule or a molecular ion, would lower the index most along its bonds, and can halve the birefringence. With an empty 5f shell, the real absorption can begin far under HSE06's gap. UO₃'s begins about 1 eV under it (Wei et al., Chem. Sci. 16, 6744, 2025), and uranyl salts absorb from 2.5 eV (Skrodzki et al., Sci. Rep. 8, 11629, 2018), though our HSE06 gives UO₂F₂ a gap of 5.0 eV. r²SCAN misplaces the f levels of uranium, so the transitions from or to them are unreliable.", "A uranyl group also absorbs light from about 2.5 eV (Skrodzki et al., 2018, Sci. Rep. 8, 11629), by an excitation within the group, which a band gap leaves out."]}, "run_times": {"this_property": ["r²SCAN single point (29 atoms, 24 k-points): 21 s on 16 vCPUs (AMD EPYC).", "HSE06 single point with band energies (29 atoms, 24 k-points, bands at 6 k-points): 4.2 min on 32 vCPUs (AMD EPYC).", "r²SCAN+SOC single point with band energies (29 atoms, 24 k-points, with a search for the band edges over many further k-points): 64 min on 16 vCPUs (AMD EPYC).", "r²SCAN+SOC single point with independent-particle optics (29 atoms, 30 k-points, 240-point k-mesh for the optics, 274 empty bands): 70 min on 32 vCPUs (AMD EPYC).", "r²SCAN single point with independent-particle optics, 2 runs (29 atoms, 137 empty bands): 4.9 min (30 k-points, 240-point k-mesh for the optics) and 7.9 min (36 k-points, k·p interpolation between the k-points) on 16 vCPUs (AMD EPYC).", "Together these used 60 vCPU-hours."]}}